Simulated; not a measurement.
{"formula": "LaCuZn4", "space_group": "P-6m2", "property": "relaxed structure and formation energy", "method": {"name": "r²SCAN", "program": "dft", "known_error": "On alloys and other crystals with few anions or none in our tests, it missed measured formation enthalpies by 0.05 eV per atom and volumes by 1.5% on average. Its competing phases and elements may have used one too. Put on one zero, their energies agreed within 0.13 meV per atom in nine of ten, but about one magnetic run in fifty ended in another state."}, "notes": ["A learned potential took the relaxation's first steps, and DFT finished it. No distortion of lower symmetry was looked for, except any that an order of spins or orbitals brings, so the crystal may be unstable against one.", "The hull is built from a list of measured and predicted phases of these elements, in the same method. Most of those were relaxed by a learned potential and then loosely by DFT, which in a few left the potential's cell as it was.", "In our tests the cohesive energies of 22 transition metals missed by 0.4 eV per atom on average, and a compound carries its elements' errors in proportion.", "The states at the Fermi level are averaged over about 0.1 eV.", "A label such as Zn1 counts that element's sites, in the structure's order.", "The formation energy is relative to double hcp La, fcc Cu and hcp Zn."], "values": {"formation_energy_eV_per_atom": -0.334, "energy_above_hull_meV_per_atom": 0, "cohesive_energy_eV_per_atom": 2.62, "band_gap_eV": 0.0, "states_at_fermi_level_per_eV_per_atom": 0.41, "unenhanced_sommerfeld_coefficient_mJ_per_K2_per_mol_of_atoms": 0.97, "density_g_per_cm3": 7.41, "volume_Å3_per_atom": 17.33, "magnetic_order": "none", "dimensions_of_bonding": 3, "is_polar": false, "nearest_neighbours_Å": {"Cu–Zn": 2.6, "Zn–Zn": 2.63, "La–Cu": 3.08}, "neighbours": {"La": "3 Cu at 3.08 Å and 15 Zn (3 at 3.08 and 12 at 3.40 Å)", "Cu": "9 Zn (6 at 2.60 and 3 at 3.08 Å) and 3 La at 3.08 Å", "Zn1": "6 Zn at 2.63 Å, 3 La at 3.08 Å and 3 Cu at 3.08 Å", "Zn2": "2 Cu at 2.60 Å, 6 Zn (4 at 2.63 and 2 at 2.71 Å) and 4 La at 3.40 Å [icosahedron]"}, "lowest_mixture_of_other_formulas": [{"formula": "LaZn4", "space_group": "Cmcm", "share_of_atoms": 0.417, "formation_energy_eV_per_atom": -0.372, "structure_is_from": "the Materials Project"}, {"formula": "LaCu2Zn3", "space_group": "P6/mmm", "share_of_atoms": 0.417, "formation_energy_eV_per_atom": -0.313, "structure_is_by_analogy": true}, {"formula": "LaCu2Zn9", "space_group": "I4_1/amd", "share_of_atoms": 0.167, "formation_energy_eV_per_atom": -0.292, "structure_is_from": "Alexandria"}], "energy_above_that_mixture_meV_per_atom": 0}, "structure": {"cell": {"a": 5.333, "c": 4.22}, "sites": [["La", "1a", 0, 0, 0], ["Cu", "1c", "1/3", "2/3", 0], ["Zn", "1e", "2/3", "1/3", 0], ["Zn", "3k", 0.4975, 0.5025, 0.5]], "relaxed_in": "r²SCAN", "before_relaxation": {"source": "a guess, made by putting other elements into another crystal's structure, and relaxing or resizing it with learned potentials", "space_group": "P-6m2", "cell": {"a": 5.305, "c": 4.221}, "sites": [["La", "1a", 0, 0, 0], ["Cu", "1c", "1/3", "2/3", 0], ["Zn", "1e", "2/3", "1/3", 0], ["Zn", "3k", 0.4972, 0.5028, 0.5]]}}, "notes_on_the_results": {"notes": ["Learned potentials relaxed some other structures of this formula and put them higher, and DFT didn't calculate them. The nearest is in space group P-62m, and is estimated to lie about 100 meV per atom higher.", "The relaxed crystal is itself among the listed phases, one built by analogy with a form of LaNiZn₄.", "No lower state came from starting with parallel or opposed spins."]}, "run_times": {"relaxation_and_ground_state": ["The learned potential PET-MAD, first guess at the structure, which DFT may not use (6 atoms): 12 s on 4 vCPUs (AMD EPYC).", "r²SCAN single point, 10 runs: from 7 s (6 atoms, 432 k-points, light settings) to 31 s (12 atoms, 245 k-points, spin-polarised, light settings) on 4 vCPUs (AMD EPYC), summing to 2.4 min.", "r²SCAN single point, 2 runs (12 atoms, spin-polarised, light settings): 20 s (216 k-points) and 21 s (240 k-points) on 16 vCPUs (AMD EPYC).", "r²SCAN relaxation, 2 runs (6 atoms): 14 s (441 k-points, 5 steps) and 24 s (972 k-points, 4 steps) on 4 vCPUs (AMD EPYC).", "r²SCAN single point with band energies (6 atoms, 640 k-points, bands at 171 k-points): 23 s on 4 vCPUs (AMD EPYC).", "Together these used 26 vCPU-minutes."]}}